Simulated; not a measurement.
{"material": "amorphous SiO₂/largely crystalline HfO₂ with an oxide layer of Tl, at 10.9×10¹⁴ cations/cm²", "family": "thinner and thicker dipole layers between amorphous silica and largely crystalline hafnia", "design": {"dopant": "Tl", "codopant": null, "share": 50, "cations": 12}, "added_cations_1e14_per_cm2": {"Tl": 10.88}, "method": "Learned potentials made this structure. NEP89 quenched the two films, and PET-MAD relaxed them, and then, with every mass set to 25 u, melted the middle of the stack at 5000 K, held it at 3200 K for 4.5 ps, cooled it to 1400 K in 9 ps and then to 100 K, and relaxed it. r²SCAN at 500 eV (PAW, Γ point, dipole correction) then relaxed it for up to 12 steps, towards 0.12 eV/Å. Atoms tagged 0 stayed where the potentials put them, and those tagged 2 moved as one body. The undoped stacks' and crystalline oxides' values were calculated beforehand in the DFT code, with the same PAW files. A threshold shift is the vacuum step of a blank, which is the same stack with a layer of HfO₂, less this stack's. The blank's layer has as many cations as this one. What HSE06 adds to the blank is taken from a blank with eight. No cell was tested for whether bonds still join the silica to the hafnia.", "check_against_measurements": "At this dose the method failed its check. With La, Al and Y, mean shifts from the blank were 0.37 V off, where predicting no shift gives 0.29, though the three came out in the measured order. From the stack with no layer, which wasn't the check's zero, they were 0.20 V off. The measured values were interpolated or scaled from other doses, and the other elements and quantities are unchecked at this one. No measured shift was compared for Tl.", "limits": "There is no silicon channel, gate metal or fixed charge, and the layer was put at the interface by hand. The potentials have no explicit long-range electrostatics. PET-MAD's energies favour large dipoles more than r²SCAN's do, so it probably exaggerates differences between layers. The slab's free faces can set its gap. The melt's height is fixed by an assumed volume for each oxide, which the added thickness mostly repeats.", "note": "This is one small glass. Its step scatters from glass to glass by 0.6 to 1.2 V, depending on the layer, so only the mean of many is a prediction. A state's shares are as the DFT code divides it among the atoms, and another division would give other shares.", "zero_of_the_shifts": "The blank only adds HfO₂ to HfO₂, which should shift nothing, yet its vacuum step lies 0.41 ± 0.05 V from that of the stack with no layer, for an unknown cause. So the zero of these shifts is unsure by about that much, and those from the blank were mostly more negative than the measured ones.", "threshold_shift_of_all_cells_V": {"mean": -1.462, "standard_error": 0.076, "cells": 119, "mean_from_the_stack_with_no_layer": -1.042}, "r2SCAN": {"vacuum_step_hafnia_less_silica_eV": -0.172, "slab_gap_eV": 2.774, "highest_filled_state_shares": {"O": 0.62, "Si": 0.0, "Hf": 0.04, "Tl": 0.34}, "lowest_empty_state_shares": {"O": 0.28, "Si": 0.01, "Hf": 0.03, "Tl": 0.68}, "threshold_shift_V": -1.621, "largest_force_left_eV_per_angstrom": 0.084, "dopants": {"Tl": {"effective_coordination_number": 3.4, "oxygen_bond_angstrom": 2.615, "share_of_its_oxygens_on_Si": 0.39, "share_of_its_oxygens_on_Hf": 0.7}}, "Si_O_Si_bridges": 45, "oxygens_on_one_Si": 6, "O_O_bonds": 0}, "structure_from_the_learned_potentials": {"cell_angstrom": [10.5, 10.5, 30.0], "elements": "O O O O O O Si Si Si O O O Si O Si Si Si Si O O O O O Si O O O Si O O Si O O O Si O O O Si O O Si O O O O O Si Si O Si O O O O O Si O O Si O Si O Si Si Si O O Si O O O O Hf Hf O Hf Hf O O Hf O O O Hf O O O O O O O Hf O Hf O O O O O Hf Hf O O O Hf Hf Hf O Hf O Hf O O O Hf O Hf O O O O O Hf O O O O O Hf O O Hf O Hf O O O Hf O O Hf Hf O Tl Tl Tl Tl Tl O O Tl Tl O Tl O O Tl Tl Tl O Tl", "tags": "110011000000110100011000011101011011011011000001000010111000010101010111122221121222212121222121212221222112111121121212212111122212111111112212111111111111111111", "positions_angstrom": [[1.18, 6.448, 11.347], [3.44, 5.32, 10.565], [2.245, 6.961, 5.794], [9.739, 0.756, 5.008], [0.461, 1.374, 10.772], [7.312, 10.252, 9.733], [4.377, 3.445, 6.576], [8.325, 4.834, 6.356], [2.793, 5.748, 6.723], [3.972, 4.904, 5.944], [1.731, 2.239, 8.646], [9.006, 8.667, 5.336], [5.007, 10.323, 11.935], [4.625, 8.923, 12.6], [6.05, 4.673, 8.584], [7.785, 0.409, 11.146], [5.438, 9.182, 6.412], [8.047, 7.608, 6.133], [8.058, 1.578, 6.779], [2.739, 2.559, 11.104], [3.525, 7.663, 10.411], [2.16, 9.079, 7.545], [0.265, 2.458, 6.584], [9.608, 6.411, 8.367], [4.755, 3.789, 8.136], [6.975, 4.004, 9.721], [3.196, 6.785, 12.972], [0.256, 10.286, 11.053], [3.973, 8.956, 5.737], [7.76, 6.93, 14.26], [6.451, 1.424, 6.656], [7.857, 2.025, 11.183], [3.712, 3.457, 13.444], [10.213, 9.863, 7.215], [10.491, 5.338, 11.074], [0.608, 3.977, 10.43], [1.187, 9.284, 5.137], [5.597, 6.119, 9.204], [3.966, 2.583, 12.158], [9.506, 5.06, 7.469], [9.496, 6.025, 9.949], [2.785, 6.571, 11.432], [5.422, 9.258, 8.055], [1.712, 4.614, 7.194], [3.032, 2.526, 6.462], [6.487, 8.022, 6.006], [5.645, 2.652, 5.944], [4.028, 6.418, 9.459], [9.346, 2.083, 5.918], [3.34, 6.514, 8.035], [2.411, 8.58, 6.009], [6.914, 4.845, 7.203], [6.623, 10.469, 12.223], [8.411, 7.38, 7.742], [0.499, 9.475, 9.669], [9.17, 10.187, 11.519], [1.402, 2.563, 10.219], [0.404, 7.352, 8.138], [8.251, 6.157, 5.419], [1.647, 2.975, 7.217], [6.047, 0.08, 5.853], [3.917, 8.051, 13.805], [5.942, 1.275, 8.189], [6.859, 3.334, 11.202], [10.173, 9.781, 5.594], [5.83, 10.43, 9.079], [8.738, 3.546, 5.434], [4.793, 10.441, 10.326], [0.667, 8.96, 8.159], [7.214, 4.335, 12.398], [1.135, 9.705, 12.245], [4.135, 0.981, 12.66], [3.564, 6.86, 19.7], [1.991, 4.384, 23.46], [8.988, 4.378, 23.466], [0.239, 0.242, 23.168], [0.244, 6.967, 24.561], [7.559, 5.241, 20.066], [7.639, 6.281, 17.051], [7.242, 5.493, 23.181], [7.534, 8.416, 20.834], [7.242, 0.244, 23.175], [5.494, 5.824, 24.992], [0.224, 2.964, 22.977], [3.74, 1.714, 24.561], [7.036, 9.26, 19.083], [1.989, 0.574, 24.978], [8.163, 1.448, 19.47], [5.488, 3.012, 24.946], [6.275, 6.859, 20.27], [1.999, 8.267, 24.924], [3.758, 8.216, 22.973], [0.235, 1.716, 24.56], [9.548, 4.628, 15.51], [3.749, 6.969, 24.56], [5.338, 2.809, 11.329], [8.995, 8.264, 24.938], [6.844, 4.035, 18.596], [1.995, 5.827, 24.984], [1.983, 3.014, 24.927], [5.494, 9.629, 23.456], [0.218, 4.091, 20.2], [8.991, 0.569, 24.986], [3.744, 0.244, 23.166], [5.499, 8.266, 24.936], [7.759, 1.5, 21.336], [3.864, 0.273, 20.857], [5.494, 4.378, 23.469], [8.264, 2.06, 16.808], [5.357, 2.766, 19.336], [9.803, 5.157, 12.513], [7.448, 0.473, 17.829], [5.486, 0.569, 24.984], [8.694, 10.063, 21.367], [1.615, 4.908, 18.946], [7.238, 1.715, 24.568], [5.483, 9.376, 21.284], [8.99, 9.628, 23.459], [2.776, 8.847, 14.586], [8.997, 5.822, 24.99], [3.748, 2.965, 22.98], [3.816, 9.75, 19.145], [3.746, 5.491, 23.176], [6.699, 7.679, 15.996], [3.545, 1.966, 19.888], [5.433, 4.327, 20.902], [5.16, 7.822, 17.362], [8.982, 3.012, 24.944], [7.236, 2.962, 22.983], [1.992, 9.633, 23.453], [8.788, 6.935, 20.386], [0.241, 5.49, 23.175], [5.029, 8.174, 19.273], [1.906, 4.504, 21.379], [3.464, 4.974, 20.186], [8.765, 4.052, 21.251], [9.281, 4.769, 18.748], [4.097, 4.117, 18.511], [8.224, 4.09, 17.002], [7.0, 4.141, 15.288], [0.238, 8.215, 22.975], [7.247, 6.969, 24.568], [8.298, 5.089, 13.996], [7.248, 8.213, 22.978], [1.084, 7.558, 20.755], [1.89, 0.618, 14.035], [0.453, 7.977, 13.819], [3.874, 10.418, 16.808], [1.383, 4.328, 14.411], [5.876, 1.486, 20.945], [7.356, 9.533, 16.326], [6.744, 1.657, 14.75], [2.649, 6.572, 17.235], [5.102, 7.435, 14.69], [7.096, 7.346, 11.709], [2.111, 9.976, 21.344], [0.499, 2.329, 19.669], [2.047, 2.756, 17.781], [9.77, 7.09, 17.847], [0.316, 0.029, 19.602], [5.715, 1.347, 17.88], [4.648, 4.653, 15.393]]}, "structure_after_r2SCAN": {"cell_angstrom": [10.5, 10.5, 30.0], "elements": "O O O O O O Si Si Si O O O Si O Si Si Si Si O O O O O Si O O O Si O O Si O O O Si O O O Si O O Si O O O O O Si Si O Si O O O O O Si O O Si O Si O Si Si Si O O Si O O O O Hf Hf O Hf Hf O O Hf O O O Hf O O O O O O O Hf O Hf O O O O O Hf Hf O O O Hf Hf Hf O Hf O Hf O O O Hf O Hf O O O O O Hf O O O O O Hf O O Hf O Hf O O O Hf O O Hf Hf O Tl Tl Tl Tl Tl O O Tl Tl O Tl O O Tl Tl Tl O Tl", "tags": "110011000000110100011000011101011011011011000001000010111000010101010111122221121222212121222121212221222112111121121212212111122212111111112212111111111111111111", "positions_angstrom": [[1.192, 6.424, 11.294], [3.474, 5.314, 10.548], [2.245, 6.961, 5.794], [9.739, 0.756, 5.008], [0.516, 1.352, 10.804], [7.322, 10.231, 9.707], [4.377, 3.445, 6.576], [8.325, 4.834, 6.356], [2.793, 5.748, 6.723], [3.972, 4.904, 5.944], [1.731, 2.239, 8.646], [9.006, 8.667, 5.336], [4.994, 10.338, 11.904], [4.552, 8.947, 12.534], [6.05, 4.673, 8.584], [7.794, 0.382, 11.122], [5.438, 9.182, 6.412], [8.047, 7.608, 6.133], [8.058, 1.578, 6.779], [2.756, 2.602, 11.111], [3.512, 7.662, 10.381], [2.16, 9.079, 7.545], [0.265, 2.458, 6.584], [9.608, 6.411, 8.367], [4.755, 3.789, 8.136], [6.996, 3.986, 9.683], [3.205, 6.763, 12.932], [0.27, 10.264, 11.063], [3.973, 8.956, 5.737], [7.891, 6.857, 14.152], [6.451, 1.424, 6.656], [7.878, 1.996, 11.138], [3.829, 3.492, 13.413], [10.213, 9.863, 7.215], [10.515, 5.308, 11.027], [0.621, 3.961, 10.358], [1.187, 9.284, 5.137], [5.61, 6.126, 9.181], [4.011, 2.597, 12.135], [9.506, 5.06, 7.469], [9.501, 6.015, 9.939], [2.79, 6.56, 11.399], [5.422, 9.258, 8.055], [1.712, 4.614, 7.194], [3.032, 2.526, 6.462], [6.487, 8.022, 6.006], [5.645, 2.652, 5.944], [4.045, 6.421, 9.449], [9.346, 2.083, 5.918], [3.34, 6.514, 8.035], [2.411, 8.58, 6.009], [6.914, 4.845, 7.203], [6.614, 10.449, 12.181], [8.411, 7.38, 7.742], [0.497, 9.478, 9.662], [9.181, 10.182, 11.509], [1.425, 2.549, 10.222], [0.404, 7.352, 8.138], [8.251, 6.157, 5.419], [1.647, 2.975, 7.217], [6.047, 0.08, 5.853], [3.96, 8.013, 13.751], [5.942, 1.275, 8.189], [6.883, 3.303, 11.156], [10.173, 9.781, 5.594], [5.839, 10.428, 9.072], [8.738, 3.546, 5.434], [4.789, 10.457, 10.298], [0.667, 8.96, 8.159], [7.244, 4.309, 12.337], [1.133, 9.641, 12.244], [4.138, 0.999, 12.634], [3.665, 6.68, 19.444], [2.087, 4.2, 23.219], [9.084, 4.194, 23.226], [0.335, 0.059, 22.928], [0.34, 6.784, 24.321], [7.658, 5.096, 19.871], [7.715, 6.187, 16.918], [7.338, 5.309, 22.941], [7.625, 8.261, 20.597], [7.338, 0.06, 22.935], [5.589, 5.64, 24.752], [0.319, 2.78, 22.737], [3.836, 1.531, 24.32], [7.128, 9.128, 18.858], [2.085, 0.391, 24.738], [8.296, 1.323, 19.274], [5.584, 2.828, 24.705], [6.373, 6.707, 20.015], [2.095, 8.084, 24.684], [3.854, 8.033, 22.732], [0.331, 1.532, 24.32], [9.662, 4.548, 15.402], [3.845, 6.786, 24.32], [5.363, 2.776, 11.262], [9.091, 8.081, 24.698], [6.97, 3.869, 18.406], [2.091, 5.644, 24.744], [2.078, 2.83, 24.687], [5.59, 9.446, 23.216], [0.322, 3.893, 20.003], [9.087, 0.386, 24.745], [3.839, 0.06, 22.926], [5.595, 8.082, 24.695], [7.845, 1.321, 21.129], [3.945, 0.132, 20.637], [5.59, 4.195, 23.228], [8.458, 1.9, 16.601], [5.476, 2.604, 19.111], [9.865, 5.06, 12.464], [7.615, 0.331, 17.64], [5.581, 0.385, 24.743], [8.79, 9.897, 21.12], [1.724, 4.713, 18.724], [7.334, 1.532, 24.328], [5.561, 9.206, 21.036], [9.086, 9.445, 23.218], [2.834, 8.758, 14.598], [9.093, 5.638, 24.749], [3.844, 2.781, 22.739], [3.883, 9.601, 18.933], [3.842, 5.308, 22.936], [6.818, 7.61, 15.871], [3.649, 1.807, 19.62], [5.55, 4.162, 20.688], [5.232, 7.789, 17.133], [9.077, 2.829, 24.703], [7.332, 2.779, 22.742], [2.088, 9.45, 23.212], [8.888, 6.785, 20.183], [0.336, 5.306, 22.935], [5.103, 8.036, 19.064], [2.01, 4.327, 21.143], [3.576, 4.799, 19.968], [8.879, 3.894, 21.029], [9.405, 4.635, 18.56], [4.235, 3.963, 18.292], [8.37, 3.898, 16.866], [7.098, 4.017, 15.2], [0.334, 8.031, 22.735], [7.342, 6.786, 24.327], [8.374, 5.001, 13.926], [7.344, 8.03, 22.737], [1.187, 7.396, 20.534], [1.903, 0.527, 14.032], [0.481, 7.886, 13.867], [3.995, 10.276, 16.628], [1.416, 4.087, 14.278], [5.971, 1.307, 20.709], [7.577, 9.411, 16.137], [6.677, 1.578, 14.72], [2.544, 6.422, 17.11], [5.26, 7.407, 14.469], [6.95, 7.317, 11.852], [2.183, 9.834, 21.098], [0.604, 2.146, 19.443], [2.18, 2.579, 17.584], [9.834, 6.959, 17.654], [0.423, -0.142, 19.334], [5.886, 1.214, 17.634], [4.762, 4.705, 15.376]]}, "run_times": ["melt and quench of 2 cells with the learned potential PET-MAD, 64 runs (162 atoms): 2,665 to 5,609 s each on 4 vCPUs (AMD EPYC, Intel Xeon).", "r²SCAN relaxation, 119 runs (162 atoms): 107 to 829 s each on 16 vCPUs (AMD EPYC, Intel Xeon).", "HSE06 single point, 4 runs (162 atoms): 426 to 900 s each on 16 vCPUs (AMD EPYC, Intel Xeon)."]}